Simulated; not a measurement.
{"formula": "ScAlO3", "space_group": "Pnma", "property": "relaxed structure and ground state", "method": {"name": "B3LYP", "program": "dft", "in_general": "The crystal is relaxed with density functional theory in a plane-wave PAW code, using B3LYP, a hybrid functional that was fitted to molecules, with a fifth of exact exchange, with spin. DFT starts from a learned potential's guess (PET-MAD or PET-OMat) where that lies near the starting structure, and from the starting structure too where the guess goes far. A few collinear magnetic orders are tried wherever a moment survives, and the relaxation keeps the starting symmetry unless such an order lowers it. All this is at 0 K, for perfectly ordered crystals, without zero-point energy, spin–orbit coupling, a Hubbard U or long-range dispersion forces. Here r²SCAN relaxes each crystal first and searches its magnetic orders. B3LYP then relaxes it again on a coarser k-mesh, and its energy is corrected to the usual mesh by the change that r²SCAN shows between the two. In HSE06, where we tested it, that leaves an error of about 2 meV per atom in an insulator, and up to 20 in a metal. Where both functionals give a crystal no moments and a gap of over 0.15 eV, and r²SCAN shows that the coarser mesh displaces its structure, that is corrected in the same way."}, "structure": {"cell": {"a": 5.238, "b": 7.283, "c": 4.957}, "sites": [["Sc", "4c", 0.0676, 0.25, 0.4779], ["Al", "4a", 0, 0, 0], ["O", "4c", 0.4537, 0.25, 0.6228], ["O", "8d", 0.1959, 0.5629, 0.6935]], "relaxed_in": "B3LYP", "starting_structure": "a measured one from the Crystallography Open Database", "before_relaxation": {"space_group": "Pnma", "cell": {"a": 5.231, "b": 7.2, "c": 4.936}, "sites": [["Sc", "4c", 0.0701, 0.25, 0.4794], ["Al", "4a", 0, 0, 0], ["O", "4c", 0.455, 0.25, 0.6201], ["O", "8d", 0.1941, 0.5611, 0.6909]]}}, "values": {"volume_Å3_per_atom": 9.45, "density_g_per_cm3": 4.21, "formation_energy_eV_per_atom": -3.599, "band_gap_eV": 6.8, "least_direct_gap_eV": 6.89, "magnetic_order": "none"}, "measured": ["Measured at 293 K: a = 5.231 Å, b = 7.200 Å and c = 4.936 Å (Yamanaka et al., Journal of Mineralogical and Petrological Sciences 95, 182, 2000; COD 1544886). The relaxed volume is 1.7% larger. In the measured cell, the relaxed fractional coordinates put every atom within 0.03 Å of its measured place."], "notes_on_the_results": {"notes": ["Relaxed ScAlO₃: space group Pnma, 20 atoms in the primitive cell, 9.45 Å³ per atom, 4.21 g/cm³", "Neighbours: Sc has 8 O (6 at 2.07 to 2.32 and 2 at 2.61 Å) [1 more O at 3.04 Å]. Al has 6 O (2 at 1.89, 2 at 1.92 and 2 at 1.94 Å) [AlO₆ octahedron]. O1 has 2 Al at 1.94 Å and 2 Sc at 2.07 and 2.15 Å. O2 has 2 Al at 1.89 and 1.92 Å (143° apart) and 3 Sc (1 at 2.12, 1 at 2.32 and 1 at 2.61 Å). The shortest Sc–Al distance is 2.91 Å, Sc–Sc 3.46 Å and Al–Al 3.61 Å.", "Formation energy: −3.599 eV per atom, from hcp Sc (space group P6_3/mmc, ferromagnetic in the lowest state that our search found in B3LYP, unlike the real metal), fcc Al (space group Fm-3m) and O₂ molecules.", "Magnetism: no moments.", "r²SCAN had relaxed the crystal to 9.28 Å³ per atom.", "Band gap (B3LYP): 6.80 eV, indirect, from Γ to a point near k = (0, 0, 0.43). The least direct gap is 6.89 eV, at Γ. On this structure r²SCAN's gap is 5.20 eV, and its least direct gap is 5.32 eV. Here k is in the reciprocal axes of the conventional cell."]}, "run_times": {"this_calculation": ["r²SCAN single point, 4 runs (20 atoms): from 5 s (24 k-points) to 29 s (72 k-points, spin-polarised) on 4 vCPUs, summing to 77 s.", "r²SCAN relaxation (20 atoms, 72 k-points, 7 steps): 18 s on 16 vCPUs (AMD EPYC).", "B3LYP relaxation (20 atoms, 24 k-points, 6 steps): 2.2 min on 16 vCPUs (Intel Xeon).", "r²SCAN single point with band energies (20 atoms, 72 k-points, bands at 91 k-points): 5 s on 16 vCPUs (AMD EPYC).", "r²SCAN single point with band energies (20 atoms, 72 k-points, bands at 17 k-points): 10 s on 4 vCPUs (Intel Xeon).", "B3LYP single point with band energies (20 atoms, 36 k-points, bands at 4 k-points): 70 s on 16 vCPUs (AMD EPYC).", "Together these used 66 vCPU-minutes."]}}